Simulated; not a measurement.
{"series": "Ni through openings in monolayer 1H-MoTe₂", "what_changes": "the opening", "about": "These values are gathered from the members' own records, and the series may have further members that aren't given here. A pair of members is compared in the methods that have both. The methods disagree on it if two put it in opposite orders, each by more than any stated margin, and it's otherwise too close to tell if one is within that margin. Signs are counted likewise. A percentage is null where the mean size is within the margin. Agreement between methods doesn't show that they're right.", "quantities": [{"quantity": "the barrier for one neutral atom to pass through, from where it lands on the upper face (0 where it falls into the opening; a low one can hide a deep trap, as it leaves out the energy to get away), in eV", "methods_and_checks": ["Plane-wave PAW DFT in our DFT code, on a neutral, free-standing sheet. r²SCAN+rVV10 (in TaS₂ and NbS₂, rev-vdW-DF2) relaxed the minima and paths, which the learned potential PET-MAD-S 1.6 proposed, and the other functionals are single points at its structures. The barriers are unchecked, as we found no measured one for a metal's passage through a known opening. Against related measurements, mostly on supported sheets or bulk crystals, r²SCAN+rVV10 missed two of our marks. Taking a top under the free atom's energy plus 0.3 eV as passable, it gave 4 of 5 reported outcomes (3 of them inferred with DFT's help), but not the only one that was blocked, Au at bilayer silica. For K on graphene it gave a binding 46% (0.46 eV) stronger, and a height just over 7% lower, than those on graphite, against marks of 25% and 7%. It met our marks on 6 bond lengths in graphene's holes (1.2% off on average; 4 are EXAFS fits of N-doped carbon powders) and on adatoms' sites and magnetism (5 of 6 right, but not Co's site). The search can miss a lower path or minimum. A second one, with other random starts and twice the effort, moved 5 of 58 random cases' barriers by over 0.1 eV: one down by 0.4 eV (53%), and four up by 8 to 14%. Another learned potential led DFT to a barrier over 0.1 eV lower in 2 of 27 (by 4 to 5%), and to such a deeper minimum in 1 of 28 (by 7% of its binding). Cells about twice as large moved 10 barriers by 0.05 eV on average (1.5% of their mean, but 45% of the smallest), and their binding energies by up to 7%, though the cases that depend most on the k-mesh weren't among them. In 4 cases VASP, on the same structures, differed by up to 0.02 eV in the barrier (at most 8%) and up to 0.13 eV in the binding energy (29% of that one)."]}, {"quantity": "the atom's binding energy in the deepest minimum that was found at the opening with the sheet's atoms in their places, from the free atom (positive where it binds), in eV", "methods_and_checks": ["Plane-wave PAW DFT in our DFT code, on a neutral, free-standing sheet. r²SCAN+rVV10 (in TaS₂ and NbS₂, rev-vdW-DF2) relaxed the minima and paths, which the learned potential PET-MAD-S 1.6 proposed, and the other functionals are single points at its structures. The barriers are unchecked, as we found no measured one for a metal's passage through a known opening. Against related measurements, mostly on supported sheets or bulk crystals, r²SCAN+rVV10 missed two of our marks. Taking a top under the free atom's energy plus 0.3 eV as passable, it gave 4 of 5 reported outcomes (3 of them inferred with DFT's help), but not the only one that was blocked, Au at bilayer silica. For K on graphene it gave a binding 46% (0.46 eV) stronger, and a height just over 7% lower, than those on graphite, against marks of 25% and 7%. It met our marks on 6 bond lengths in graphene's holes (1.2% off on average; 4 are EXAFS fits of N-doped carbon powders) and on adatoms' sites and magnetism (5 of 6 right, but not Co's site). The search can miss a lower path or minimum. A second one, with other random starts and twice the effort, moved 5 of 58 random cases' barriers by over 0.1 eV: one down by 0.4 eV (53%), and four up by 8 to 14%. Another learned potential led DFT to a barrier over 0.1 eV lower in 2 of 27 (by 4 to 5%), and to such a deeper minimum in 1 of 28 (by 7% of its binding). Cells about twice as large moved 10 barriers by 0.05 eV on average (1.5% of their mean, but 45% of the smallest), and their binding energies by up to 7%, though the cases that depend most on the k-mesh weren't among them. In 4 cases VASP, on the same structures, differed by up to 0.02 eV in the barrier (at most 8%) and up to 0.13 eV in the binding energy (29% of that one)."], "members": [{"member": "O in place of one Te of the upper face", "r²SCAN+rVV10": 3.41, "HSE06+rVV10": 2.48, "rev-vdW-DF2": 3.51, "RPBE": 2.58}, {"member": "no defect", "r²SCAN+rVV10": 3.95, "HSE06+rVV10": 3.1, "rev-vdW-DF2": 4.03, "RPBE": 3.11}, {"member": "one Mo vacancy", "r²SCAN+rVV10": 6.47, "HSE06+rVV10": 5.8, "rev-vdW-DF2": 6.48, "RPBE": 5.63}, {"member": "one Te vacancy in the upper face", "r²SCAN+rVV10": 4.42, "HSE06+rVV10": 3.77, "rev-vdW-DF2": 4.65, "RPBE": 3.83}, {"member": "two Te vacancies, one in each face and as close as they can be", "r²SCAN+rVV10": 3.82, "HSE06+rVV10": 3.08, "rev-vdW-DF2": 4.08, "RPBE": 3.32}], "agreement": {"margin": 0.1, "all methods": {"on_each_member's_sign": {"agree": 5, "disagree": 0}, "on_each_pair's_order": {"agree": 9, "disagree": 1}}, "HSE06+rVV10 against r²SCAN+rVV10": {"on_each_member's_sign": {"agree": 5, "disagree": 0}, "on_each_pair's_order": {"agree": 9, "disagree": 0, "too_close_to_tell": 1}, "mean_difference": -0.768, "mean_absolute_difference_as_percent_of_the_mean_size": 17.4, "mean_absolute_difference_in_changes_between_members_as_percent_of_their_mean_size": 11.0}, "rev-vdW-DF2 against r²SCAN+rVV10": {"on_each_member's_sign": {"agree": 5, "disagree": 0}, "on_each_pair's_order": {"agree": 9, "disagree": 0, "too_close_to_tell": 1}, "mean_difference": 0.136, "mean_absolute_difference_as_percent_of_the_mean_size": 3.1, "mean_absolute_difference_in_changes_between_members_as_percent_of_their_mean_size": 9.7}, "RPBE against r²SCAN+rVV10": {"on_each_member's_sign": {"agree": 5, "disagree": 0}, "on_each_pair's_order": {"agree": 9, "disagree": 1}, "mean_difference": -0.72, "mean_absolute_difference_as_percent_of_the_mean_size": 16.3, "mean_absolute_difference_in_changes_between_members_as_percent_of_their_mean_size": 13.8}}}]}